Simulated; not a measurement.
{"formula": "Sc2MoFe3", "space_group": "P6_3/mmc", "property": "relaxed structure and formation energy", "method": {"name": "r²SCAN", "program": "dft", "known_error": "On magnetic metals in our tests, it missed measured formation enthalpies by 0.08 eV per atom and volumes by 2% on average. Its competing phases and elements may have used any of our builds. Put on one zero, their energies agreed within 0.13 meV per atom in nine of ten, but about one magnetic run in fifty ended in another state."}, "notes": ["A learned potential took the relaxation's first steps, and DFT finished it. No distortion of lower symmetry was looked for, except any that an order of spins or orbitals brings, so the crystal may be unstable against one.", "The hull is built from a list of measured and predicted phases of these elements, in the same method. Most of those were relaxed by a learned potential and then loosely by DFT, which in a few left the potential's cell as it was.", "In our tests the cohesive energies of 22 transition metals missed by 0.4 eV per atom on average, and a compound carries its elements' errors in proportion.", "The states at the Fermi level are averaged over about 0.1 eV.", "The formation energy is relative to hcp Sc (ferromagnetic in r²SCAN, unlike the real metal; the moments lower that metal by about 40 meV per Sc atom), bcc Mo and ferromagnetic bcc Fe.", "Our list of phases has no other structure of this formula, so none was compared.", "r²SCAN puts the magnetic metals Cr, Fe and Co too low in energy beside many of their compounds, so one that has been made can seem unstable, most of all where that element is among its competing phases. In our tests, the formation energies of CoSb, Co₂P, Zr₂Co, HfCo₂, FeGe, FeSi and Cr₃Si lay about 0.1 to 0.2 eV per atom above measured ones, but those of Pt's alloys with Cr or Fe (CrPt₃, FePt, FePt₃ and Fe₃Pt) lay about as far below.", "r²SCAN can give a metal moments that are too large, or that the real one lacks, and can choose the wrong order."], "structure": {"cell": {"a": 5.11, "c": 8.162}, "sites": [["Sc", "4f", "1/3", "2/3", 0.0615], ["Mo", "2a", 0, 0, 0], ["Fe", "6h", 0.8279, 0.6558, 0.25]], "relaxed_in": "r²SCAN", "before_relaxation": {"source": "a calculated one from the Alexandria database", "space_group": "P6_3/mmc", "cell": {"a": 5.08, "c": 8.003}, "sites": [["Sc", "4f", "1/3", "2/3", 0.0639], ["Mo", "2a", 0, 0, 0], ["Fe", "6h", 0.8253, 0.6506, 0.25]]}}, "values": {"formation_energy_eV_per_atom": -0.045, "energy_above_hull_meV_per_atom": 78, "cohesive_energy_eV_per_atom": 4.66, "band_gap_eV": 0.0, "states_at_fermi_level_per_eV_per_atom": 0.84, "unenhanced_sommerfeld_coefficient_mJ_per_K2_per_mol_of_atoms": 1.99, "density_g_per_cm3": 6.36, "volume_Å3_per_atom": 15.38, "magnetic_order": "antiferromagnetic", "kind_of_order_is_decided_in_this_method": true, "net_moment_μB_per_formula_unit": 0.0, "dimensions_of_bonding": 3, "is_polar": false, "nearest_neighbours_Å": {"Fe–Fe": 2.47, "Mo–Fe": 2.55, "Sc–Fe": 2.92}, "neighbours": {"Sc": "9 Fe (3 at 2.92 and 6 at 2.98 Å), 3 Mo at 2.99 Å and 4 Sc (1 at 3.08 and 3 at 3.12 Å)", "Mo": "6 Fe at 2.55 Å and 6 Sc at 2.99 Å [icosahedron]", "Fe": "4 Fe (2 at 2.47 and 2 at 2.64 Å), 2 Mo at 2.55 Å and 6 Sc (2 at 2.92 and 4 at 2.98 Å) [icosahedron]"}, "lowest_mixture_of_other_formulas": [{"formula": "ScFe2", "space_group": "Fd-3m", "share_of_atoms": 0.75, "formation_energy_eV_per_atom": -0.164, "structure_is_from": "the Materials Project"}, {"formula": "Mo", "share_of_atoms": 0.167}, {"formula": "Sc", "share_of_atoms": 0.083}], "energy_above_that_mixture_meV_per_atom": 78}, "run_times": {"relaxation_and_ground_state": ["The learned potential PET-OMat, first guess at the structure, which DFT may not use (12 atoms): 9 s on 4 vCPUs (Intel Xeon).", "r²SCAN single point, 4 runs (12 atoms, spin-polarised): from 26 s (75 k-points) to 43 s (245 k-points, light settings) on 4 vCPUs, summing to 2.3 min.", "r²SCAN relaxation, 3 runs (12 atoms, 320 k-points, spin-polarised, 5 steps): 18 to 62 s each on 16 vCPUs (AMD EPYC), summing to 1.7 min.", "r²SCAN single point, 8 runs (12 atoms, light settings): from 8 s (245 k-points) to 68 s (196 k-points, spin-polarised) on 4 vCPUs, summing to 3.8 min.", "r²SCAN single point, 15 runs (spin-polarised): from 14 s (24 atoms, 120 k-points, light settings) to 45 s (12 atoms, 245 k-points, light settings) on 16 vCPUs (AMD EPYC), summing to 5.5 min.", "r²SCAN single point with band energies (12 atoms, 600 k-points, bands at 125 k-points, spin-polarised): 30 s on 16 vCPUs (AMD EPYC).", "Together these used 2.5 vCPU-hours."]}}